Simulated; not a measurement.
{"property": "migration barrier of a dopant or an impurity", "host": "AlAs", "host_structure": "zinc-blende", "guest": "Si", "defect": "interstitial Si", "charge": 0, "unpaired_electrons": 0, "choice_of_charge": "A rough first look in r²SCAN tried the charges +4, +2 and 0. This one was taken as the lowest of those over part of the gap. It needn't be the stable one at a given Fermi level.", "definition": "The highest point of the lowest path that was found on which the guest can travel without end in at least one direction, counted from the defect's lowest form (a form is a relaxed local minimum), at a fixed charge and spin. As for diffusion in equilibrium, the path needn't pass through that form, though a guest that starts there has to get out of it first. The guest may take a host atom's site while that atom stays beside it (within 3.3 Å for the lowest form, unless the path has a lower one, and about 4.7 Å on the way, or 0.3 Å more in the larger cell). It leaves out the energy to form the defect, and any trapping at others.", "method": "Plane-wave PAW DFT in our DFT code, on the host's r²SCAN lattice, with the supercell fixed and all atoms free. Forms were relaxed from many starts and joined by climbing-image elastic bands, in r²SCAN at 420 eV, in 64 sites with 2×2×2 k-points. The search then went on from its low forms and hops in 216 sites with one mean-value k-point. In all it took 224 relaxations and 171 bands in r²SCAN. r²SCAN's barrier is from single points on the deciding structures, at 520 eV with 2×2×2 k-points. HSE06's adds to each of those the change from r²SCAN to HSE06 in the 64-site cell, where both relaxed the forms and the bands. HSE06 had no search of its own. The barrier has no spin polarisation. Single points at 420 eV, with the searches' k-points, then tested the lowest form and the highest saddle against r²SCAN's triplet and, if that lay under 2.5 eV above, against a start with opposite spins. Warnings about magnetism can come from those. There is no zero-point, thermal, spin–orbit or added dispersion term.", "known_errors": "Against measured barriers of interstitials, r²SCAN missed 13 in covalent semiconductors, mostly silicon, by 0.11 eV on average (at worst 0.75 too low); 5 of H, Li and He in TiO₂, SnO₂ and In₂O₃ by 0.42 eV on average (at worst 1.15 too low); and 10 loosely measured ones, most in nitrides, by 0.43 eV on average (at worst 1.15 too low). HSE06 did about as well. None was of a halogen or in HfO₂, ZrO₂ or Al₂O₃, and a measured barrier can include trapping or be along a harder direction. The search can miss a lower form or path. A second one, with other random starts and twice the effort, moved 3 of 97 barriers by over 0.1 eV. VASP, on the same structures, came within 0.02 eV of 18 r²SCAN barriers of closed-shell defects in hosts with a gap, on average, and 0.11 at worst.", "doubts": ["Some of these results are doubtful; see the notes after them."], "migration_barrier_eV": {"r2SCAN": 0.64, "HSE06": 0.64}, "r2SCAN_barrier_is_for_travel": "in all three dimensions, to within about 0.05 eV", "directions": {"about": "These are r²SCAN's as relaxed, and those by extent count from form A. Directions and planes are in the conventional cell, and stand for their equivalents, which together may span more dimensions than one path does. All but the lowest had a lighter search, and so are upper bounds.", "r2SCAN_barriers_by_extent_of_travel_eV": {"in all three dimensions": 0.61}}, "path": {"about": "Structures and energies here are r²SCAN's as relaxed, before the final single points, and energies count from form A. A letter stands for all of a form's copies by symmetry, and a hop may be taken either way. Up to five of the lowest forms are listed, with those on the path. Other atoms than those named may lie well off their sites.", "forms": {"A": {"r2SCAN_energy_eV": 0.0, "is": "Si between the sites. Nearest to the guest are 1 Al at 2.28 Å, 2 As at 2.40 to 2.46 Å and 2 Al at 2.79 to 2.81 Å."}, "B": {"r2SCAN_energy_eV": -0.02, "is": "Si between the sites. Nearest to the guest are 1 Al at 2.29 Å, 1 As at 2.37 Å, 1 As at 2.65 Å and 2 Al at 2.72 to 2.80 Å."}, "C": {"r2SCAN_energy_eV": 0.04, "is": "Si on a site of As, with a displaced As atom 2.4 Å from it. Nearest to the guest are 4 Al at 2.43 to 2.66 Å and 1 As at 2.44 Å."}, "D": {"r2SCAN_energy_eV": 0.13, "is": "Si between the sites, with a displaced Al atom 2.7 Å from it. Nearest to the guest are 3 As at 2.39 to 2.53 Å and 4 Al at 2.73 to 2.92 Å."}, "E": {"r2SCAN_energy_eV": 0.4, "is": "Si between the sites. Nearest to the guest are 3 Al at 2.52 to 2.54 Å and 3 As at 2.52 to 2.53 Å."}}, "hops": [{"hop": 1, "between": ["A", "B"], "largest_moves": "Al by 0.5 Å and Si by 0.4 Å", "r2SCAN_energies_along_it_eV": [0.0, 0.0, 0.02, 0.03, 0.03]}, {"hop": 2, "between": ["B", "B"], "largest_moves": "Si by 2.5 Å", "r2SCAN_energies_along_it_eV": [0.03, 0.09, 0.32, 0.67, 0.31, 0.1, 0.03], "is_the_highest": true}, {"hop": 3, "between": ["B", "B"], "largest_moves": "As by 0.9 Å and Si by 0.9 Å", "r2SCAN_energies_along_it_eV": [-0.02, 0.03, 0.18, 0.21, 0.13, 0.01, 0.01]}], "a_sequence_of_hops_that_repeats": [1, 1, 2, 3], "at_the_highest_saddle": "Nearest to the guest are 1 As at 2.27 Å, 1 Al at 2.37 Å and 2 Al at 2.66 Å.", "in_HSE06": "Its value is from another path than this one, which comes close in r²SCAN."}, "other_spins_with_energies_over_this_lowest_form": [{"unpaired_electrons": 2, "lowest_form_eV": {"r2SCAN": 0.37, "HSE06": 0.45}, "top_of_its_path_eV": {"r2SCAN": 0.52, "HSE06": 0.62}}], "r2SCAN_as_relaxed_by_sites_in_the_supercell_eV": {"64": 0.62, "216": 0.63, "64, for the larger cell's form and saddle": 0.66}, "structures": {"about": "The cells are the host's r²SCAN ones. The atoms are those within 4.5 Å of the guest, in Å from it, as r²SCAN relaxed them. The saddle needn't lie beside the lowest form.", "space_group": "F-43m (216)", "conventional_cell_ang": [[5.678, 0.0, 0.0], [0.0, 5.678, 0.0], [0.0, 0.0, 5.678]], "supercell_ang": [[0.0, 0.0, 17.034], [17.034, 0.0, 0.0], [0.0, 17.034, 0.0]], "lowest_form": ["Si 0.00 0.00 0.00", "Al 0.74 -2.09 0.55", "As -0.71 0.45 2.25", "As 2.31 0.33 -0.76", "Al 0.75 1.65 -2.12", "Al -2.10 1.73 0.68", "Al -1.90 -1.21 -2.01", "As -0.66 3.15 -0.75", "As -0.78 -3.17 -0.95", "As -3.46 0.19 -0.70", "As -0.60 0.18 -3.57", "Al 0.83 1.72 3.60", "Al 3.68 1.68 0.72", "Al -2.03 -1.24 3.49", "As 2.30 -2.84 2.18", "As 2.22 3.08 2.11", "Al 3.60 -1.28 -2.13"], "highest_saddle": ["Si 0.00 0.00 0.00", "As 1.60 -0.16 -1.60", "Al -0.75 -2.12 0.75", "Al -0.51 1.05 -2.39", "Al 2.39 1.05 0.51", "As -2.13 -0.59 2.13", "As -2.00 2.33 -0.90", "As 0.90 2.33 2.00", "Al -3.37 0.86 0.57", "Al -0.57 0.86 3.38", "Al -0.53 3.72 0.53", "As 0.90 -3.42 1.99", "As -1.99 -3.42 -0.90", "Al 2.53 -2.15 -2.53", "As -1.90 -0.51 -3.71", "As 3.71 -0.51 1.90"]}, "notes_on_the_results": {"doubts": ["At the highest saddle the closed shell isn't the lowest electronic state. With opposite spins free to part, and no net moment, a single point is lower in r²SCAN by 0.10 eV; in HSE06, on r²SCAN's structure in the smaller cell, by 0.04 eV. At HSE06's own highest saddle no such fall was found. In r²SCAN a state with two unpaired electrons is 0.10 eV lower than the closed shell. The barrier as calculated is the closed shell's, and so may be too high, though another hop, which wasn't tested, could limit its fall.", "If the spin changes on the way, to 2 unpaired electrons, the barrier in r²SCAN could be as low as 0.52 eV. The crossing between the spins wasn't calculated."]}, "warnings_in_any_run_including_those_set_aside": {"cutoff_below_recommended": "The cutoff of 420 eV is below the recommended 500 eV.", "barrier_in_doubt": "The path is highest at an end point, so it has no barrier, to the accuracy of force_tolerance.", "neb_end_point": "The last end point is at least 0.010 eV higher than another geometry on the same side of the energy maximum, so the barrier from this end point is underestimated.", "lost_moment": "An atom or the cell lost its initial magnetic moment.", "changed_spin": "The magnetic moment of an atom or the cell changed by 0.2 Bohr magnetons between two SCF runs.", "neb_electronic_states": "The barrier may be based on energies from two different electronic states."}, "run_times": ["a first look at one charge, with several r²SCAN relaxations side by side, in our DFT code (65 atoms): 774 s on 16 vCPUs (AMD EPYC).", "a stretch of the search, which is many r²SCAN relaxations and elastic bands, in our DFT code, 19 runs (65 to 217 atoms): 1,122 to 7,410 s each on 16 vCPUs (AMD EPYC).", "r²SCAN single point, in our DFT code, 6 runs (65 atoms): 25 to 71 s each on 16 vCPUs (AMD EPYC).", "r²SCAN single point, at the higher cutoff and on the finer mesh, in our DFT code, 12 runs (217 atoms): 261 to 761 s each on 16 vCPUs (AMD EPYC).", "relaxations in r²SCAN and then in HSE06, in our DFT code, 6 runs (65 atoms): 161 to 585 s each on 16 vCPUs (AMD EPYC).", "elastic bands in r²SCAN and then in HSE06, with their ends' relaxations, in our DFT code, 3 runs (65 atoms): 1,819 to 2,206 s each on 16 vCPUs (AMD EPYC).", "HSE06 single point, in our DFT code, 2 runs (65 atoms): 167 to 451 s each on 16 vCPUs (AMD EPYC).", "r²SCAN single points that test a closed shell against spin-polarised states, in our DFT code (217 atoms): 739 s on 16 vCPUs (AMD EPYC).", "r²SCAN and HSE06 single points that test a closed shell against spin-polarised states, in our DFT code, 2 runs (65 atoms): 1,386 to 1,734 s each on 16 vCPUs (AMD EPYC).", "a stretch of the search, which is many r²SCAN relaxations and elastic bands, in our DFT code, 6 runs (217 atoms): 2,411 to 6,638 s each on 32 vCPUs (AMD EPYC).", "elastic bands in r²SCAN and then in HSE06, with their ends' relaxations, in our DFT code, 3 runs (65 atoms): 1,161 to 2,650 s each on 32 vCPUs (AMD EPYC)."]}